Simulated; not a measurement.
{"series": "On the (111) face of a fluorite difluoride, a metal atom takes 1 C₂H₅ in exchange for the surface's halide", "what_changes": "the compound", "about": "These values are gathered from the members' own records, and the series may have further members that aren't given here. A pair of members is compared in the methods that have both. The methods disagree on it if two put it in opposite orders, each by more than any stated margin, and it's otherwise too close to tell if one is within that margin. Signs are counted likewise. A percentage is null where the mean size is within the margin. Agreement between methods doesn't show that they're right.", "quantities": [{"quantity": "the energy to take up the last ligand from its acid, in eV", "methods_and_checks": ["A model of a step in thermal atomic layer etching. Materials and reagents are varied systematically, so this pair needn't be a known or workable etch. Each value is the energy of its equation's right side less the left, so a large positive one is a very unfavourable step. What isn't in square brackets is a gas. Each gas is the one written molecule, though some would condense or form dimers, as those of Al and Ga do strongly. Plane-wave PAW DFT, with no zero-point terms. Learned potentials proposed the structures, r²SCAN+rVV10 converged them, and any other method is a single point on those. RPBE has no dispersion term, so can put a state that dispersion binds, as it does a large adsorbed molecule, far too high. This sort missed our check against the temperatures at which chlorosilanes and TiCl₄ begin to etch fluoride powders, which tests only an order. Over 17 cases, the energy of an atom's whole removal from one flat face in r²SCAN+rVV10 put 28 of 38 like pairs (74%) in the measured order, where the mark was 75% and chance gives 50%. Those cases rest on seven slabs, and no other ligand or sort of surface was tested. With two or more ligands on the atom, one search alone can miss a far lower form. "], "members": [{"member": "BaF₂", "note": "[surface] + C₂H₆ → [Ba with 1 C₂H₅] + HF.", "r²SCAN+rVV10": 3.26, "HSE06-D3(BJ)": 3.1, "rev-vdW-DF2": 3.22, "RPBE": 3.48, "ωB97M-V": 3.19}, {"member": "CaF₂", "note": "[surface] + C₂H₆ → [Ca with 1 C₂H₅] + HF.", "r²SCAN+rVV10": 3.34, "HSE06-D3(BJ)": 3.18, "rev-vdW-DF2": 3.3, "RPBE": 3.55, "ωB97M-V": 3.29}, {"member": "CdF₂", "note": "[surface] + C₂H₆ → [Cd with 1 C₂H₅] + HF. By a learned potential, the surface with 1 C₂H₅ on its Cd atom and 1 F fewer is metastable by about 1.2 eV.", "r²SCAN+rVV10": 2.11, "HSE06-D3(BJ)": 1.9, "rev-vdW-DF2": 1.88, "RPBE": 2.23, "ωB97M-V": 2.15}, {"member": "PbF₂", "note": "[surface] + C₂H₆ → [Pb with 1 C₂H₅] + HF. With 1 C₂H₅, 4 of the surface's own F have gone to new sites, and that state's energy includes this, on which the methods can differ much. With a first anionic ligand this site rebuilds locally, which in three cases gained only 0.1 to 0.2 eV in r²SCAN+rVV10. The other methods probably differ mostly over that, and not over the exchange. The vacancy rebuilds likewise. The whole face can rebuild to a lower form. Its own record lists a doubt.", "r²SCAN+rVV10": 2.24, "HSE06-D3(BJ)": 2.58, "rev-vdW-DF2": 3.06, "RPBE": 4.26, "ωB97M-V": 2.25}, {"member": "SrF₂", "note": "[surface] + C₂H₆ → [Sr with 1 C₂H₅] + HF.", "r²SCAN+rVV10": 3.31, "HSE06-D3(BJ)": 3.16, "rev-vdW-DF2": 3.28, "RPBE": 3.54, "ωB97M-V": 3.25}], "agreement": {"margin": 0.03, "all methods but RPBE": {"on_each_member's_sign": {"agree": 5, "disagree": 0}, "on_each_pair's_order": {"agree": 9, "disagree": 0, "too_close_to_tell": 1}}, "all methods": {"on_each_member's_sign": {"agree": 5, "disagree": 0}, "on_each_pair's_order": {"agree": 6, "disagree": 3, "too_close_to_tell": 1}}, "HSE06-D3(BJ) against r²SCAN+rVV10": {"on_each_member's_sign": {"agree": 5, "disagree": 0}, "on_each_pair's_order": {"agree": 9, "disagree": 0, "too_close_to_tell": 1}, "mean_difference": -0.068, "mean_absolute_difference_as_percent_of_the_mean_size": 7.2, "mean_absolute_difference_in_changes_between_members_as_percent_of_their_mean_size": 31.4}, "rev-vdW-DF2 against r²SCAN+rVV10": {"on_each_member's_sign": {"agree": 5, "disagree": 0}, "on_each_pair's_order": {"agree": 9, "disagree": 0, "too_close_to_tell": 1}, "mean_difference": 0.096, "mean_absolute_difference_as_percent_of_the_mean_size": 8.1, "mean_absolute_difference_in_changes_between_members_as_percent_of_their_mean_size": 59.8}, "ωB97M-V against r²SCAN+rVV10": {"on_each_member's_sign": {"agree": 5, "disagree": 0}, "on_each_pair's_order": {"agree": 9, "disagree": 0, "too_close_to_tell": 1}, "mean_difference": -0.026, "mean_absolute_difference_as_percent_of_the_mean_size": 1.6, "mean_absolute_difference_in_changes_between_members_as_percent_of_their_mean_size": 8.2}, "RPBE against r²SCAN+rVV10": {"on_each_member's_sign": {"agree": 5, "disagree": 0}, "on_each_pair's_order": {"agree": 6, "disagree": 3, "too_close_to_tell": 1}, "mean_difference": 0.56, "mean_absolute_difference_as_percent_of_the_mean_size": 19.6, "mean_absolute_difference_in_changes_between_members_as_percent_of_their_mean_size": 108.2}}}, {"quantity": "the energy for the atom to leave with its ligands, in eV", "methods_and_checks": ["A model of a step in thermal atomic layer etching. Materials and reagents are varied systematically, so this pair needn't be a known or workable etch. Each value is the energy of its equation's right side less the left, so a large positive one is a very unfavourable step. What isn't in square brackets is a gas. Each gas is the one written molecule, though some would condense or form dimers, as those of Al and Ga do strongly. Plane-wave PAW DFT, with no zero-point terms. Learned potentials proposed the structures, r²SCAN+rVV10 converged them, and any other method is a single point on those. RPBE has no dispersion term, so can put a state that dispersion binds, as it does a large adsorbed molecule, far too high. This sort missed our check against the temperatures at which chlorosilanes and TiCl₄ begin to etch fluoride powders, which tests only an order. Over 17 cases, the energy of an atom's whole removal from one flat face in r²SCAN+rVV10 put 28 of 38 like pairs (74%) in the measured order, where the mark was 75% and chance gives 50%. Those cases rest on seven slabs, and no other ligand or sort of surface was tested. With two or more ligands on the atom, one search alone can miss a far lower form. "], "members": [{"member": "BaF₂", "note": "[Ba with 1 C₂H₅] → [vacancy] + BaF(C₂H₅).", "r²SCAN+rVV10": 5.66, "HSE06-D3(BJ)": 5.6, "rev-vdW-DF2": 5.15, "RPBE": 3.72, "ωB97M-V": 5.92}, {"member": "CaF₂", "note": "[Ca with 1 C₂H₅] → [vacancy] + CaF(C₂H₅).", "r²SCAN+rVV10": 6.12, "HSE06-D3(BJ)": 6.09, "rev-vdW-DF2": 5.5, "RPBE": 4.07, "ωB97M-V": 6.22}, {"member": "CdF₂", "note": "[Cd with 1 C₂H₅] → [vacancy] + CdF(C₂H₅). By a learned potential, the surface with 1 C₂H₅ on its Cd atom and 1 F fewer is metastable by about 1.2 eV.", "r²SCAN+rVV10": 3.21, "HSE06-D3(BJ)": 2.75, "rev-vdW-DF2": 2.35, "ωB97M-V": 3.11}, {"member": "PbF₂", "note": "[Pb with 1 C₂H₅] → [vacancy] + PbF(C₂H₅). With 1 C₂H₅, 4 of the surface's own F have gone to new sites, and that state's energy includes this, on which the methods can differ much. With a first anionic ligand this site rebuilds locally, which in three cases gained only 0.1 to 0.2 eV in r²SCAN+rVV10. The other methods probably differ mostly over that, and not over the exchange. The vacancy rebuilds likewise. The whole face can rebuild to a lower form. Its own record lists a doubt.", "r²SCAN+rVV10": 2.24, "HSE06-D3(BJ)": 2.12, "rev-vdW-DF2": 1.86, "RPBE": 0.34, "ωB97M-V": 2.2}, {"member": "SrF₂", "note": "[Sr with 1 C₂H₅] → [vacancy] + SrF(C₂H₅).", "r²SCAN+rVV10": 6.38, "HSE06-D3(BJ)": 6.3, "rev-vdW-DF2": 5.78, "RPBE": 4.37, "ωB97M-V": 6.49}]}, {"quantity": "the energy of the whole removal from this site, in eV", "methods_and_checks": ["A model of a step in thermal atomic layer etching. Materials and reagents are varied systematically, so this pair needn't be a known or workable etch. Each value is the energy of its equation's right side less the left, so a large positive one is a very unfavourable step. What isn't in square brackets is a gas. Each gas is the one written molecule, though some would condense or form dimers, as those of Al and Ga do strongly. Plane-wave PAW DFT, with no zero-point terms. Learned potentials proposed the structures, r²SCAN+rVV10 converged them, and any other method is a single point on those. RPBE has no dispersion term, so can put a state that dispersion binds, as it does a large adsorbed molecule, far too high. This sort missed our check against the temperatures at which chlorosilanes and TiCl₄ begin to etch fluoride powders, which tests only an order. Over 17 cases, the energy of an atom's whole removal from one flat face in r²SCAN+rVV10 put 28 of 38 like pairs (74%) in the measured order, where the mark was 75% and chance gives 50%. Those cases rest on seven slabs, and no other ligand or sort of surface was tested. With two or more ligands on the atom, one search alone can miss a far lower form. "], "members": [{"member": "BaF₂", "note": "[surface] + C₂H₆ → [vacancy] + BaF(C₂H₅) + HF.", "r²SCAN+rVV10": 8.91, "HSE06-D3(BJ)": 8.71, "rev-vdW-DF2": 8.37, "RPBE": 7.2, "ωB97M-V": 9.11}, {"member": "CaF₂", "note": "[surface] + C₂H₆ → [vacancy] + CaF(C₂H₅) + HF.", "r²SCAN+rVV10": 9.46, "HSE06-D3(BJ)": 9.27, "rev-vdW-DF2": 8.8, "RPBE": 7.62, "ωB97M-V": 9.52}, {"member": "CdF₂", "note": "[surface] + C₂H₆ → [vacancy] + CdF(C₂H₅) + HF.", "r²SCAN+rVV10": 5.33, "HSE06-D3(BJ)": 4.66, "rev-vdW-DF2": 4.23, "RPBE": 2.95, "ωB97M-V": 5.26}, {"member": "PbF₂", "note": "[surface] + C₂H₆ → [vacancy] + PbF(C₂H₅) + HF. With a first anionic ligand this site rebuilds locally, which in three cases gained only 0.1 to 0.2 eV in r²SCAN+rVV10. The other methods probably differ mostly over that, and not over the exchange. The vacancy rebuilds likewise. The whole face can rebuild to a lower form. Its own record lists a doubt.", "r²SCAN+rVV10": 4.49, "HSE06-D3(BJ)": 4.7, "rev-vdW-DF2": 4.93, "RPBE": 4.6, "ωB97M-V": 4.45}, {"member": "SrF₂", "note": "[surface] + C₂H₆ → [vacancy] + SrF(C₂H₅) + HF.", "r²SCAN+rVV10": 9.69, "HSE06-D3(BJ)": 9.46, "rev-vdW-DF2": 9.05, "RPBE": 7.91, "ωB97M-V": 9.75}], "agreement": {"margin": 0.03, "all methods but RPBE": {"on_each_member's_sign": {"agree": 5, "disagree": 0}, "on_each_pair's_order": {"agree": 9, "disagree": 1}}, "all methods": {"on_each_member's_sign": {"agree": 5, "disagree": 0}, "on_each_pair's_order": {"agree": 9, "disagree": 1}}, "HSE06-D3(BJ) against r²SCAN+rVV10": {"on_each_member's_sign": {"agree": 5, "disagree": 0}, "on_each_pair's_order": {"agree": 9, "disagree": 1}, "mean_difference": -0.216, "mean_absolute_difference_as_percent_of_the_mean_size": 4.0, "mean_absolute_difference_in_changes_between_members_as_percent_of_their_mean_size": 12.4}, "rev-vdW-DF2 against r²SCAN+rVV10": {"on_each_member's_sign": {"agree": 5, "disagree": 0}, "on_each_pair's_order": {"agree": 9, "disagree": 1}, "mean_difference": -0.5, "mean_absolute_difference_as_percent_of_the_mean_size": 8.9, "mean_absolute_difference_in_changes_between_members_as_percent_of_their_mean_size": 22.0}, "ωB97M-V against r²SCAN+rVV10": {"on_each_member's_sign": {"agree": 5, "disagree": 0}, "on_each_pair's_order": {"agree": 10, "disagree": 0}, "mean_difference": 0.042, "mean_absolute_difference_as_percent_of_the_mean_size": 1.1, "mean_absolute_difference_in_changes_between_members_as_percent_of_their_mean_size": 4.4}, "RPBE against r²SCAN+rVV10": {"on_each_member's_sign": {"agree": 5, "disagree": 0}, "on_each_pair's_order": {"agree": 9, "disagree": 1}, "mean_difference": -1.52, "mean_absolute_difference_as_percent_of_the_mean_size": 20.6, "mean_absolute_difference_in_changes_between_members_as_percent_of_their_mean_size": 35.2}}}, {"quantity": "the energy of the whole removal from the bulk crystal, in eV", "methods_and_checks": ["A model of a step in thermal atomic layer etching. Materials and reagents are varied systematically, so this pair needn't be a known or workable etch. Each value is the energy of its equation's right side less the left, so a large positive one is a very unfavourable step. What isn't in square brackets is a gas. Each gas is the one written molecule, though some would condense or form dimers, as those of Al and Ga do strongly. Plane-wave PAW DFT, with no zero-point terms. Learned potentials proposed the structures, r²SCAN+rVV10 converged them, and any other method is a single point on those. RPBE has no dispersion term, so can put a state that dispersion binds, as it does a large adsorbed molecule, far too high. This sort missed our check against the temperatures at which chlorosilanes and TiCl₄ begin to etch fluoride powders, which tests only an order. Over 17 cases, the energy of an atom's whole removal from one flat face in r²SCAN+rVV10 put 28 of 38 like pairs (74%) in the measured order, where the mark was 75% and chance gives 50%. Those cases rest on seven slabs, and no other ligand or sort of surface was tested. With two or more ligands on the atom, one search alone can miss a far lower form. "], "members": [{"member": "BaF₂", "note": "[Ba's share of the crystal] + C₂H₆ → BaF(C₂H₅) + HF.", "r²SCAN+rVV10": 6.97, "HSE06-D3(BJ)": 6.86, "rev-vdW-DF2": 6.56, "RPBE": 5.69, "ωB97M-V": 7.07}, {"member": "CaF₂", "note": "[Ca's share of the crystal] + C₂H₆ → CaF(C₂H₅) + HF.", "r²SCAN+rVV10": 7.53, "HSE06-D3(BJ)": 7.39, "rev-vdW-DF2": 7.0, "RPBE": 6.07, "ωB97M-V": 7.46}, {"member": "CdF₂", "note": "[Cd's share of the crystal] + C₂H₆ → CdF(C₂H₅) + HF.", "r²SCAN+rVV10": 3.85, "HSE06-D3(BJ)": 3.39, "rev-vdW-DF2": 2.98, "RPBE": 2.04, "ωB97M-V": 3.74}, {"member": "PbF₂", "note": "[Pb's share of the crystal] + C₂H₆ → PbF(C₂H₅) + HF. Its own record lists a doubt.", "r²SCAN+rVV10": 4.22, "HSE06-D3(BJ)": 3.96, "rev-vdW-DF2": 3.9, "RPBE": 3.07, "ωB97M-V": 4.08}, {"member": "SrF₂", "note": "[Sr's share of the crystal] + C₂H₆ → SrF(C₂H₅) + HF.", "r²SCAN+rVV10": 7.54, "HSE06-D3(BJ)": 7.4, "rev-vdW-DF2": 7.03, "RPBE": 6.15, "ωB97M-V": 7.51}], "agreement": {"margin": 0.03, "all methods but RPBE": {"on_each_member's_sign": {"agree": 5, "disagree": 0}, "on_each_pair's_order": {"agree": 9, "disagree": 0, "too_close_to_tell": 1}}, "all methods": {"on_each_member's_sign": {"agree": 5, "disagree": 0}, "on_each_pair's_order": {"agree": 9, "disagree": 0, "too_close_to_tell": 1}}, "HSE06-D3(BJ) against r²SCAN+rVV10": {"on_each_member's_sign": {"agree": 5, "disagree": 0}, "on_each_pair's_order": {"agree": 9, "disagree": 0, "too_close_to_tell": 1}, "mean_difference": -0.222, "mean_absolute_difference_as_percent_of_the_mean_size": 3.7, "mean_absolute_difference_in_changes_between_members_as_percent_of_their_mean_size": 7.7}, "rev-vdW-DF2 against r²SCAN+rVV10": {"on_each_member's_sign": {"agree": 5, "disagree": 0}, "on_each_pair's_order": {"agree": 9, "disagree": 0, "too_close_to_tell": 1}, "mean_difference": -0.528, "mean_absolute_difference_as_percent_of_the_mean_size": 8.8, "mean_absolute_difference_in_changes_between_members_as_percent_of_their_mean_size": 11.4}, "ωB97M-V against r²SCAN+rVV10": {"on_each_member's_sign": {"agree": 5, "disagree": 0}, "on_each_pair's_order": {"agree": 9, "disagree": 0, "too_close_to_tell": 1}, "mean_difference": -0.05, "mean_absolute_difference_as_percent_of_the_mean_size": 1.5, "mean_absolute_difference_in_changes_between_members_as_percent_of_their_mean_size": 5.2}, "RPBE against r²SCAN+rVV10": {"on_each_member's_sign": {"agree": 5, "disagree": 0}, "on_each_pair's_order": {"agree": 9, "disagree": 0, "too_close_to_tell": 1}, "mean_difference": -1.42, "mean_absolute_difference_as_percent_of_the_mean_size": 23.5, "mean_absolute_difference_in_changes_between_members_as_percent_of_their_mean_size": 14.0}}}, {"quantity": "the energy to take up the last ligand from another reagent, in eV", "methods_and_checks": ["A model of a step in thermal atomic layer etching. Materials and reagents are varied systematically, so this pair needn't be a known or workable etch. Each value is the energy of its equation's right side less the left, so a large positive one is a very unfavourable step. What isn't in square brackets is a gas. Each gas is the one written molecule, though some would condense or form dimers, as those of Al and Ga do strongly. Plane-wave PAW DFT, with no zero-point terms. Learned potentials proposed the structures, r²SCAN+rVV10 converged them, and any other method is a single point on those. RPBE has no dispersion term, so can put a state that dispersion binds, as it does a large adsorbed molecule, far too high. This sort missed our check against the temperatures at which chlorosilanes and TiCl₄ begin to etch fluoride powders, which tests only an order. Over 17 cases, the energy of an atom's whole removal from one flat face in r²SCAN+rVV10 put 28 of 38 like pairs (74%) in the measured order, where the mark was 75% and chance gives 50%. Those cases rest on seven slabs, and no other ligand or sort of surface was tested. With two or more ligands on the atom, one search alone can miss a far lower form. "], "members": [{"member": "CaF₂", "note": "[surface] + Zn(C₂H₅)₂ → [Ca with 1 C₂H₅] + ZnF(C₂H₅).", "r²SCAN+rVV10": 2.02, "HSE06-D3(BJ)": 1.97, "rev-vdW-DF2": 2.03, "RPBE": 2.27, "ωB97M-V": 2.03}, {"member": "CdF₂", "note": "[surface] + Zn(C₂H₅)₂ → [Cd with 1 C₂H₅] + ZnF(C₂H₅). By a learned potential, the surface with 1 C₂H₅ on its Cd atom and 1 F fewer is metastable by about 1.2 eV.", "r²SCAN+rVV10": 0.8, "HSE06-D3(BJ)": 0.69, "rev-vdW-DF2": 0.61, "ωB97M-V": 0.89}, {"member": "PbF₂", "note": "[surface] + Zn(C₂H₅)₂ → [Pb with 1 C₂H₅] + ZnF(C₂H₅). With 1 C₂H₅, 4 of the surface's own F have gone to new sites, and that state's energy includes this, on which the methods can differ much. With a first anionic ligand this site rebuilds locally, which in three cases gained only 0.1 to 0.2 eV in r²SCAN+rVV10. The other methods probably differ mostly over that, and not over the exchange. The vacancy rebuilds likewise. The whole face can rebuild to a lower form. Its own record lists a doubt.", "r²SCAN+rVV10": 0.92, "HSE06-D3(BJ)": 1.37, "rev-vdW-DF2": 1.8, "RPBE": 2.98, "ωB97M-V": 0.99}, {"member": "SrF₂", "note": "[surface] + Zn(C₂H₅)₂ → [Sr with 1 C₂H₅] + ZnF(C₂H₅).", "r²SCAN+rVV10": 1.99, "HSE06-D3(BJ)": 1.94, "rev-vdW-DF2": 2.01, "RPBE": 2.26, "ωB97M-V": 1.99}]}, {"quantity": "the energy of the whole removal from this site by that reagent, in eV", "methods_and_checks": ["A model of a step in thermal atomic layer etching. Materials and reagents are varied systematically, so this pair needn't be a known or workable etch. Each value is the energy of its equation's right side less the left, so a large positive one is a very unfavourable step. What isn't in square brackets is a gas. Each gas is the one written molecule, though some would condense or form dimers, as those of Al and Ga do strongly. Plane-wave PAW DFT, with no zero-point terms. Learned potentials proposed the structures, r²SCAN+rVV10 converged them, and any other method is a single point on those. RPBE has no dispersion term, so can put a state that dispersion binds, as it does a large adsorbed molecule, far too high. This sort missed our check against the temperatures at which chlorosilanes and TiCl₄ begin to etch fluoride powders, which tests only an order. Over 17 cases, the energy of an atom's whole removal from one flat face in r²SCAN+rVV10 put 28 of 38 like pairs (74%) in the measured order, where the mark was 75% and chance gives 50%. Those cases rest on seven slabs, and no other ligand or sort of surface was tested. With two or more ligands on the atom, one search alone can miss a far lower form. "], "members": [{"member": "CaF₂", "note": "[surface] + Zn(C₂H₅)₂ → [vacancy] + CaF(C₂H₅) + ZnF(C₂H₅).", "r²SCAN+rVV10": 8.14, "HSE06-D3(BJ)": 8.06, "rev-vdW-DF2": 7.53, "RPBE": 6.34, "ωB97M-V": 8.26}, {"member": "CdF₂", "note": "[surface] + Zn(C₂H₅)₂ → [vacancy] + CdF(C₂H₅) + ZnF(C₂H₅).", "r²SCAN+rVV10": 4.01, "HSE06-D3(BJ)": 3.44, "rev-vdW-DF2": 2.96, "RPBE": 1.67, "ωB97M-V": 4.0}, {"member": "PbF₂", "note": "[surface] + Zn(C₂H₅)₂ → [vacancy] + PbF(C₂H₅) + ZnF(C₂H₅). With a first anionic ligand this site rebuilds locally, which in three cases gained only 0.1 to 0.2 eV in r²SCAN+rVV10. The other methods probably differ mostly over that, and not over the exchange. The vacancy rebuilds likewise. The whole face can rebuild to a lower form. Its own record lists a doubt.", "r²SCAN+rVV10": 3.17, "HSE06-D3(BJ)": 3.48, "rev-vdW-DF2": 3.66, "RPBE": 3.32, "ωB97M-V": 3.19}, {"member": "SrF₂", "note": "[surface] + Zn(C₂H₅)₂ → [vacancy] + SrF(C₂H₅) + ZnF(C₂H₅).", "r²SCAN+rVV10": 8.38, "HSE06-D3(BJ)": 8.25, "rev-vdW-DF2": 7.79, "RPBE": 6.63, "ωB97M-V": 8.49}], "agreement": {"margin": 0.03, "all methods but RPBE": {"on_each_member's_sign": {"agree": 4, "disagree": 0}, "on_each_pair's_order": {"agree": 5, "disagree": 1}}, "all methods": {"on_each_member's_sign": {"agree": 4, "disagree": 0}, "on_each_pair's_order": {"agree": 5, "disagree": 1}}, "HSE06-D3(BJ) against r²SCAN+rVV10": {"on_each_member's_sign": {"agree": 4, "disagree": 0}, "on_each_pair's_order": {"agree": 5, "disagree": 1}, "mean_difference": -0.118, "mean_absolute_difference_as_percent_of_the_mean_size": 4.6, "mean_absolute_difference_in_changes_between_members_as_percent_of_their_mean_size": 13.6}, "rev-vdW-DF2 against r²SCAN+rVV10": {"on_each_member's_sign": {"agree": 4, "disagree": 0}, "on_each_pair's_order": {"agree": 5, "disagree": 1}, "mean_difference": -0.44, "mean_absolute_difference_as_percent_of_the_mean_size": 11.6, "mean_absolute_difference_in_changes_between_members_as_percent_of_their_mean_size": 23.5}, "ωB97M-V against r²SCAN+rVV10": {"on_each_member's_sign": {"agree": 4, "disagree": 0}, "on_each_pair's_order": {"agree": 6, "disagree": 0}, "mean_difference": 0.06, "mean_absolute_difference_as_percent_of_the_mean_size": 1.1, "mean_absolute_difference_in_changes_between_members_as_percent_of_their_mean_size": 2.4}, "RPBE against r²SCAN+rVV10": {"on_each_member's_sign": {"agree": 4, "disagree": 0}, "on_each_pair's_order": {"agree": 5, "disagree": 1}, "mean_difference": -1.44, "mean_absolute_difference_as_percent_of_the_mean_size": 25.5, "mean_absolute_difference_in_changes_between_members_as_percent_of_their_mean_size": 38.1}}}]}